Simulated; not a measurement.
{"formula": "Hf2Ni2Ir4B", "space_group": "I4/mmm", "property": "electric field gradients and quadrupole couplings", "method": {"name": "r²SCAN", "program": "our DFT code", "known_error": "These runs use our DFT code's usual PAW data, as the ground state did."}, "notes": ["The gradients are for atoms at rest. Vzz is the tensor's principal value of largest size. A coupling is the size of eQVzz/h, for the isotope's tabulated quadrupole moment Q (Stone, IAEA, INDC(NDS)-0833, 2021).", "Spin–orbit coupling is left out, which can move the gradients at and beside Hf and Ir. In our tests it moved some heavy elements' by next to nothing, and Bi's in Bi₂Se₃ by over half.", "The gradients are those of the magnetic state, whose order, uneven filling of the orbitals or slight distortion can give a site a gradient or an asymmetry that the structure's symmetry forbids. Where it makes a site's atoms differ, the largest is given. An NQR line leaves out the hyperfine field of that order, which would split it."], "caution": "Some of these results are doubtful; see the notes after them.", "structure": {"cell": {"a": 5.673, "c": 7.694}, "sites": [["Hf", "4d", 0, 0.5, 0.25], ["Ni", "4e", 0, 0, 0.2596], ["Ir", "8h", 0.2572, 0.2572, 0], ["B", "2a", 0, 0, 0]], "relaxed_in": "r²SCAN", "starting_structure": "a guess, made by putting other elements into another crystal's structure, and relaxing or resizing it with learned potentials"}, "values": {"sites": {"Hf": {"Vzz_1e21_V_per_m2": -9.69, "asymmetry": 0.0, "isotope": "177Hf", "quadrupole_coupling_size_MHz": 790, "highest_NQR_line_MHz": 169}, "Ni": {"Vzz_1e21_V_per_m2": 1.92, "asymmetry": 0.0, "isotope": "61Ni", "quadrupole_coupling_size_MHz": 7.53, "highest_NQR_line_MHz": 3.76}, "Ir": {"Vzz_1e21_V_per_m2": 14.3, "asymmetry": 0.58, "Vzz_axis": "along c", "isotope": "191Ir", "quadrupole_coupling_size_MHz": 282, "highest_NQR_line_MHz": 149}, "B": {"Vzz_1e21_V_per_m2": 0.65, "asymmetry": 0.0, "isotope": "11B", "quadrupole_coupling_size_MHz": 0.635, "highest_NQR_line_MHz": 0.317}}}, "ground_state": {"method": "r²SCAN", "program": "our DFT code", "energy_above_hull_meV_per_atom": 0, "magnetic_order": "antiferromagnetic", "kind_of_order_is_decided_in_this_method": false}, "notes_on_the_results": {"notes": ["By Löwdin's projections in our DFT code, Ir's d orbitals hold 8.02 electrons, and dxy + dx²−y² − (dxz + dyz)/2 − dz² is −0.17, with z along the axis of Vzz. These counts move charge from anions to cations, so they compare only between sites with like neighbours, and to about 0.03 electron. A positive imbalance makes Vzz more positive, but uneven p orbitals, which aren't counted, often outweigh it.", "The gradient at Ir is less sure than the known error says.", "The gradient at Ni is less sure than the known error says. In our repeats of gradients over 0.3 × 10²¹ V/m² that passed our other checks, our DFT code's and VASP's sizes differed by over a quarter at 17 of 48 sites of Ni, against 4% of the sites of most other elements.", "At Hf, Ni and B, a coarser mesh of k-points may change the gradient by up to a quarter, or by 0.04 × 10²¹ V/m² where it is small.", "The remaining notes are on the crystal's structure and ground state.", "The magnetic order is undecided, since the lowest states are too close to rank with confidence. DFT often gives a metal weak moments that the real one lacks, so this one's may not be real."]}, "run_times": {"this_property": ["Our DFT code, r²SCAN single point with electric field gradients (9 atoms, 15×15×15 k-mesh, spin-polarised): 2.6 min on 16 vCPUs (Intel Xeon).", "Our DFT code, r²SCAN single point with electric field gradients on a coarser k-mesh as a check (9 atoms, 1,536 k-points, spin-polarised): 2.3 min on 4 vCPUs (Intel Xeon).", "Our DFT code, r²SCAN single point (9 atoms, 9×9×9 k-mesh, spin-polarised): 2.5 min on 4 vCPUs (AMD EPYC).", "Together these used 61 vCPU-minutes."]}}